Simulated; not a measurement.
{"formula": "LaCu", "space_group": "Pnma", "property": "phonon-limited electrical resistivity", "method": {"name": "Harmonic phonons and their coupling to the electrons by linear response in r²SCAN, without spin–orbit coupling, and then the Boltzmann equation, whose result our own script scales to the converged plasma energy", "program": "dft", "known_error": "In our tests it gave 0.35 to 1.6 times the measured resistivities of 37 compounds, and typically 0.85 times."}, "notes": ["The mesh of phonons stands for a supercell 12 Å wide. The electrons' smearing of 0.4 eV, with which the phonons were calculated, can hide a weak charge-density wave. For the sums over the Fermi surface, the phonons and their coupling were interpolated onto a much denser mesh.", "The resistivity that is given without an axis is the inverse of the conductivity's mean over directions, the mean free path is a mean too, and the plasma energy a root mean square.", "In our tests on 20 superconductors, λ in r²SCAN was typically 1.5 times the value inferred from experiment."], "caution": "Some of these results are doubtful; see the notes after them.", "values": {"resistivity_300K_microohm_cm": 86, "resistivity_by_axis_300K_microohm_cm": {"a": 62, "b": 110, "c": 100}, "resistivity_rise_300K_percent_per_K": 0.34, "resistivity_77K_microohm_cm": 19, "resistivity_of_8nm_wire_along_best_of_three_axes_300K_microohm_cm": 86, "current_weighted_mean_free_path_300K_nm": 4.1, "drude_lifetime_300K_fs": 9.5, "electronic_thermal_conductivity_by_wiedemann_franz_300K_W_per_m_K": 8.5, "plasma_energy_eV": 2.4, "plasma_energy_by_axis_eV": {"a": 2.9, "b": 2.0, "c": 2.4}, "root_mean_square_fermi_speed_1e6_m_per_s": 0.32, "states_of_both_spins_at_fermi_level_per_eV_per_atom": 0.54, "electron_phonon_coupling_lambda": 0.46, "transport_electron_phonon_coupling": 0.48, "phonon_energy_below_which_half_of_the_transport_coupling_lies_meV": 8.4, "phonon_energy_below_which_half_of_the_resistivity_at_77K_lies_meV": 8.0}, "structure": {"cell": {"a": 7.668, "b": 4.617, "c": 5.555}, "sites": [["La", "4c", 0.1748, 0.25, 0.0933], ["Cu", "4c", 0.0319, 0.25, 0.5961]], "relaxed_in": "r²SCAN", "starting_structure": "a calculated one from the Materials Project"}, "ground_state": {"method": "r²SCAN", "program": "dft", "energy_above_hull_meV_per_atom": 0, "magnetic_order": "none"}, "notes_on_the_results": {"notes": ["The density of states is averaged over much less than 0.1 eV, and a mean over that range differs from it.", "In μΩ cm, the resistivity is 1207 times the transport coupling, λ_tr, over the square of the plasma energy in eV, times 0.99 for how fully 300 K excites the phonons, and times 0.90 for the rest: the current favours the states that scatter least, and the bands change within kT of the Fermi level. The rise with temperature and the value at 77 K are by Ziman's formula, which at 77 K lay 10 to 80% above the full Boltzmann equation in our tests.", "The wire is a square one along a, the best of three directions at right angles, whose walls scatter every electron diffusely. Wires in other directions may differ: in our two tests on cubic metals, they gave up to 7% more in NiAl, and about twice as much in ReO₃.", "The mean free path isn't scaled to the converged plasma energy, and its convergence with the mesh for the Fermi surface wasn't checked. With an eighth of the points on the mesh for the Fermi surface, the resistivity comes out within 1%, and the wire's differs by 1%. The full mesh's density of states is within 3% of the converged one. The phonons' own mesh wasn't refined. At q = (0.5, 0, 0), q = (0.5, 0, 0.5), q = (0.5, 0.5, 0) and q = (0.5, 0.5, 0.5) in the reciprocal axes of the cell that is given, where a distortion would double the primitive cell, the phonons are merely interpolated, so an instability there could be missed."]}, "run_times": {"this_property": ["r²SCAN single point, 2 runs (8 atoms): 7 s (48 k-points) and 44 s (480 k-points) on 4 vCPUs (Intel Xeon).", "r²SCAN relaxation (8 atoms, 180 k-points, 6 steps): 14 s on 16 vCPUs (Intel Xeon).", "r²SCAN DFPT electron–phonon coupling with its ground state, Boltzmann resistivity and Eliashberg equations (8 atoms, 216 k-points, 8-point q-mesh, 4,096-point fine k- and q-mesh): 30 min on 60 vCPUs (Intel Xeon).", "Together these used 30 vCPU-hours."]}}